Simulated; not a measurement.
{"formula": "TmAs", "space_group": "Fm-3m", "property": "relaxed structure and ground state", "method": {"name": "LDA", "program": "our DFT code", "in_general": "The crystal is relaxed with density functional theory in our DFT code, a plane-wave PAW code, using LDA, the local density approximation, with spin. DFT starts from a learned potential's guess (PET-MAD or PET-OMat) where that lies near the starting structure, and from the starting structure too where the guess goes far. A few collinear magnetic orders are tried wherever a moment survives, and the relaxation keeps the starting symmetry unless such an order lowers it. All this is at 0 K, for perfectly ordered crystals, without zero-point energy, spin–orbit coupling, a Hubbard U or long-range dispersion forces.", "caveats": ["Holding 4f in the core can leave false steps in formation energy against La and Lu, which keep it in the valence. We haven't measured them in LDA. A frozen 4f shell overstates the lanthanides' contraction. In our r²SCAN tests against measured cells, insulators' volumes were typically 2% too large with Pr or Nd and 1 to 2% too small with Dy to Tm, against 0.5% too large with Y, La or Lu.", "Its PAW files were made for PBE, and in tests two programs' LDA formation energies typically differed by 0.01 eV per atom, and by 0.02 in oxides.", "Our PAW files hold the 4f electrons of Tm in the core, as those of a trivalent ion, so its 4f moments and levels are left out unless a method treats that shell by name."]}, "notes": ["Tm is calculated as trivalent, with its 4f electrons held in the core, so their moment and levels are left out. Its PAW file is pslibrary's, regenerated by Quantum ESPRESSO 7.5's atomic code with an added f projector that was set by agreement with VASP.", "Holding 4f in the core can leave false steps in formation energy against La and Lu, which keep it in the valence. We haven't measured them in LDA. A frozen 4f shell overstates the lanthanides' contraction. In our r²SCAN tests against measured cells, insulators' volumes were typically 2% too large with Pr or Nd and 1 to 2% too small with Dy to Tm, against 0.5% too large with Y, La or Lu."], "structure": {"cell": {"a": 5.594}, "sites": [["Tm", "4a", 0, 0, 0], ["As", "4b", 0.5, 0.5, 0.5]], "relaxed_in": "LDA", "starting_structure": "a measured one from the Crystallography Open Database", "before_relaxation": {"space_group": "Fm-3m", "cell": {"a": 5.711}, "sites": [["Tm", "4a", 0, 0, 0], ["As", "4b", 0.5, 0.5, 0.5]]}}, "values": {"volume_Å3_per_atom": 21.88, "density_g_per_cm3": 9.25, "formation_energy_eV_per_atom": -1.575, "band_gap_eV": 0.0, "magnetic_order_without_4f_moments": "none"}, "measured": ["Measured at an unlisted temperature: a = 5.711 Å (Wyckoff, Crystal Structures, volume 1, 1963; COD 9008750). The relaxed volume is 6.0% smaller."], "notes_on_the_results": {"notes": ["Relaxed TmAs: space group Fm-3m, 2 atoms in the primitive cell, 21.88 Å³ per atom, 9.25 g/cm³", "Neighbours: Tm has 6 As at 2.80 Å [TmAs₆ octahedron]. As has 6 Tm at 2.80 Å. The shortest Tm–Tm distance is 3.96 Å.", "Formation energy: −1.575 eV per atom, from hcp Tm (space group P6_3/mmc) and grey As (space group R-3m).", "Magnetism: no moments. No lower state came from starting with parallel spins. Tm's 4f moment is left out, since its 4f electrons are held in the core.", "Band gap (LDA): none, so it is a metal. Its electrons could fill whole bands, but these overlap the next by at least 1.38 eV. The density of states at the Fermi level, averaged over about 0.1 eV, is 0.12 per eV per atom."]}, "run_times": {"this_calculation": ["Our DFT code, LDA single point, 4 runs (2 atoms): from 1 s (6×6×6 k-mesh, spin-polarised) to 3 s (11×11×11 k-mesh, spin-polarised, light settings) on 4 vCPUs, summing to 7 s.", "Our DFT code, LDA relaxation, 2 runs (2 atoms): 5 s (2,000 k-points, 7 steps) and 6 s (17×17×17 k-mesh, 2 steps) on 4 vCPUs.", "Our DFT code, LDA single point with band energies (2 atoms, 1,024 k-points, bands at 177 k-points): 3 s on 4 vCPUs (Intel Xeon).", "Together these used 84 vCPU-seconds."]}}